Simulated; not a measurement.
{"formula": "CsFeCr2O8", "space_group": "P-3", "property": "magnetocrystalline anisotropy and orbital moments", "method": {"name": "r²SCAN with spin–orbit coupling, in the projected form, by second variation", "program": "dft", "known_error": "On insulators with first-row d³ or high-spin d⁵ ions in our tests, it missed the measured anisotropy by up to 0.35 meV per magnetic atom. On eight of those in the DFT code, second variation missed by up to 0.13 meV, which was half of that crystal's measured value, and gave the wrong sign for one with a tiny anisotropy. r²SCAN has no unique form for spins that can tilt. On 60 random magnets with small cells, in the DFT code but with older PAW data and coarser k-meshes, the spin–orbit part in its multicollinear form, which we trust less, differed from the projected form's by a median of 21%, and had the other sign for 6. In the projected form, second variation came within 10% of self-consistent runs for 56 of the 58 of those that had both."}, "notes": ["These values belong to the calculated collinear order, which may well not be the real one, and another order would have others.", "The anisotropy is for 0 K, and includes the dipolar energy. We haven't tested the orbital moments against measurements.", "An element's sites are numbered as they come in the structure.", "The remaining notes are on the crystal's structure and ground state.", "In our tests on oxides, the gap in r²SCAN with a U missed measured ones by 0.5 eV on average, and was about as often too wide as too narrow.", "r²SCAN+U can choose the wrong magnetic order, or give one to a crystal that really has none."], "structure": {"cell": {"a": 5.31, "c": 8.208}, "sites": [["Cs", "1a", 0, 0, 0], ["Fe", "1b", 0, 0, 0.5], ["Cr", "2d", "1/3", "2/3", 0.2945], ["O", "2d", "1/3", "2/3", 0.0994], ["O", "6g", 0.0898, 0.3375, 0.3572]], "relaxed_in": "r²SCAN+U (U = 2.5 eV on Fe and 1 eV on Cr)", "starting_structure": "a calculated one from the Alexandria database"}, "values": {"anisotropy_constant_MJ_per_m3": 0.036, "anisotropy_energy_meV_per_magnetic_atom": 0.045, "easy_axis": "[1 0.02 0.01]", "hard_axis": "[−0.14 −0.26 1]", "direction_is_clear_of_the_known_error": false, "orbital_moments_μB": {"spins along [1 0.02 0.01]": {"Fe": 0.013}, "spins along [0.49 1 0.08]": {"Fe": 0.013}}}, "ground_state": {"method": "r²SCAN+U", "program": "dft", "energy_above_hull_meV_per_atom": 0, "magnetic_order": "antiferromagnetic"}, "notes_on_the_results": {"notes": ["In the calculated order, spins are opposed in 2/3 of the Fe–Fe pairs at 5.31 Å. The real crystal's pattern can be another.", "Spin–orbit coupling is added to the collinear state by second variation. In r²SCAN the spin moments within atomic spheres are Fe ±3.88, O2 ±0.06 μB. This calculation leaves out the U, so its moments and gap differ from the ground state's. Without spin–orbit coupling, and on a rough k-mesh, the gap is about 1.8 eV.", "The easiest direction comes out as [1 0.02 0.01]. Spins along [0.49 1 0.08] cost 0.045 meV per magnetic atom more, and along [−0.14 −0.26 1], the hardest, 0.099. The barrier between the first two is K = 0.0359 MJ/m³, to within about 0.0001 from the k-points and their smearing. K is less than semilocal functionals usually miss by in an insulator, so which direction is easier isn't settled. The order has less symmetry than the crystal, and this is for the domain whose spins are reversed by the shortest step along [110] and kept by that along a.", "In meV per magnetic atom, the energy along [0.49 1 0.08] less that along [1 0.02 0.01] is made of +0.0053 from spin–orbit coupling in second variation and +0.0397 from the dipolar fields between the atoms (without a sample's shape). Half the change in each element's spin–orbit energy is Cs −0.0001, Fe +0.0033, Cr +0.0010, O +0.0011. That splits what two elements cause together equally between them, and would add up to the first part if second order were exact.", "Orbital moments are means over a site's atoms, projected on orthogonalised (Löwdin) atomic orbitals, in second variation, and positive where parallel to the atom's spin.", "The dipolar part is summed over the spin density of the run without spin–orbit coupling. It leaves out each atom's field on itself, taking an atom to be all the points that lie nearest to it. With touching spheres as the atoms, it would be +0.0398 meV per magnetic atom, in place of +0.0397.", "In its projected form, r²SCAN sees the spin density only along the direction that is being tested, so a tilt of the spins away from that direction has no exchange field.", "The finest k-mesh has 360 points, with a smearing of 0.05 eV. The directions are compared by their free energies at that smearing. The PAW data and the cutoff, of 594 eV, are the defaults of the DFT code."]}, "run_times": {"this_property": ["r²SCAN single point (24 atoms, 45 k-points, spin-polarised): 46 s on 8 vCPUs (Intel Xeon).", "NumPy and SciPy, dipolar sum over the spin density: 24 s on 8 vCPUs (Intel Xeon).", "r²SCAN single point with force-theorem magnetic anisotropy, continued from the converged state (24 atoms, 45 k-points, 360-point k-mesh for the non-self-consistent bands, spin-polarised): 11 min on 8 vCPUs (Intel Xeon).", "Together these used 98 vCPU-minutes."]}}